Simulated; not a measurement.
{"formula": "Y2MgPt4Si3", "space_group": "P-4m2", "property": "Bader charges", "method": {"name": "r²SCAN, with Bader's analysis of the density", "program": "our DFT code", "known_error": "In our tests on over 100 crystals, our DFT code's and VASP's mean charges of an element differed by 0.01 e in the median, and by about 0.3 e at most, in perchlorates, where our DFT code's match a calculation with all the electrons."}, "notes": ["Sites are numbered by element in the order of the structure's list, and are given only where an element's atoms differ by 0.05 e or more.", "A Bader charge is not an oxidation state: in a salt it's usually smaller, and in an alloy it also counts how the atoms share the space.", "Our own script averages the atoms' charges, and gives any maximum of the density on a bond between two like atoms of a non-metal or metalloid to those atoms.", "Electrons between the atoms, as in an electride, count as an atom's unless the density has a maximum there.", "The values leave out spin–orbit coupling."], "values": {"mean_charges_e": {"Y": 1.83, "Mg": 1.58, "Pt": -1.85, "Si": 0.72}, "charges_of_unlike_sites_e": {"Pt1": -1.35, "Pt2": -1.38, "Pt3": -2.33, "Si1": 0.14, "Si2": 1.01}, "mean_basin_volumes_Å3": {"Y": 15.1, "Mg": 5.3, "Pt": 25.6, "Si": 13.1}}, "structure": {"cell": {"a": 4.157, "c": 10.244}, "sites": [["Y", "2g", 0, 0.5, 0.255], ["Mg", "1a", 0, 0, 0], ["Pt", "1c", 0.5, 0.5, 0.5], ["Pt", "1d", 0, 0, 0.5], ["Pt", "2g", 0, 0.5, 0.8566], ["Si", "1b", 0.5, 0.5, 0], ["Si", "2g", 0, 0.5, 0.629]], "relaxed_in": "r²SCAN", "starting_structure": "a calculated one from the Alexandria database"}, "ground_state": {"method": "r²SCAN", "program": "our DFT code", "energy_above_hull_meV_per_atom": 31, "magnetic_order": "none"}, "run_times": {"this_property": ["Our DFT code, r²SCAN single point with Bader charges (10 atoms, 486 k-points): 45 s on 4 vCPUs (AMD EPYC)."]}}